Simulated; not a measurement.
{"formula": "V3Si", "space_group": "Pm-3n", "property": "the elastic constants, and the bulk, shear and Young's moduli", "method": {"name": "small strains, starting from the crystal as relaxed in revPBE", "program": "our DFT code", "run_in": "revPBE", "as_run": ["Our DFT code strained the relaxed crystal, in revPBE."], "in_general": "The cell is strained slightly along each independent direction, its atoms are relaxed, and the elastic constants are read from the stresses, in the ground state's own method and magnetic order. The moduli are Hill's means for a dense polycrystal at 0 K. They say how a perfect crystal gives at first, and nothing of when it yields or breaks. Our DFT code, VASP or ABINIT gives the forces and stresses, and our own scripts fit the constants to them. Outside our DFT code they also relax the atoms, and they correct VASP's stress for its cutoff."}, "notes": ["Our DFT code strained the relaxed crystal, in revPBE."], "values": {"bulk_modulus_in_GPa": 189, "shear_modulus_in_GPa": 51, "Young's_modulus_in_GPa": 140}, "structure": {"cell": {"a": 4.725}, "sites": [["V", "6c", 0.25, 0, 0.5], ["Si", "2a", 0, 0, 0]], "relaxed_in": "revPBE", "starting_structure": "a measured one from the Crystallography Open Database"}, "notes_on_the_results": {"notes": ["Elastic constants in GPa (atoms relaxed under strains of about 2%): C₁₁ = 236, C₁₂ = 165, C₄₄ = 65.4.", "A polycrystal, by Hill's mean: bulk modulus 189 GPa, shear modulus 51.0 GPa, Young's modulus 140 GPa, Poisson's ratio 0.38."]}, "run_times": {"this_calculation": ["Our DFT code, revPBE relaxation in a fixed cell for the elastic constants, 2 runs (8 atoms, 14×14×14 k-mesh, 6 steps): 34 to 69 s each on 16 vCPUs (AMD EPYC)."]}}